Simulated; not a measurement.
{"formula": "C14H10CoN8O2", "space_group": "C2/m", "property": "effective masses", "method": {"name": "r²SCAN+rVV10 without spin–orbit coupling or phonons, as the bare bands' conductivity masses, averaged over each edge's carriers at 300 K", "program": "The DFT code and BoltzTraP2 26.3.1", "known_error": "We have no test on magnets or on bands as narrow as its electrons' and holes', whose masses depend strongly on the functional, and whose real carriers often hop as small polarons."}, "notes": ["A carrier's mass is the harmonic mean over directions.", "The distance to the next band is the least at one k-point, among the states within 0.1 eV of the edge.", "The masses are averaged over magnetic domains.", "The moments are held in their order, which a real crystal may have lost at 300 K. Another order, even of nearly the same energy, can halve or double a heavy mass.", "Values are capped at 50 mₑ. A heavier mass is only rough, and the interpolation's noise can make it far too light.", "The remaining notes are on the crystal's structure and ground state.", "Without a U, the gap in r²SCAN+rVV10 of a compound with moments on an open d shell can be several times too narrow.", "r²SCAN+rVV10 can choose the wrong magnetic order, or give one to a crystal that really has none."], "caution": "Some of these results are doubtful; see the notes after them.", "values": {"electron_mass_mₑ": 23, "electron_masses_by_direction_mₑ": {"at 21° from [101]": 10, "along b": 36, "at 24° from c": "over 50"}, "electron_density_of_states_mass_mₑ": 11, "effective_density_of_conduction_states_at_300_K_per_cm3": 9.3e+20, "distance_to_the_next_conduction_band_of_its_spin_eV": 0.78, "hole_mass_mₑ": "over 50", "hole_masses_by_direction_mₑ": {"along b": 26, "along c": "over 50", "normal to the bc plane": "over 50"}, "hole_density_of_states_mass_mₑ": 13, "effective_density_of_valence_states_at_300_K_per_cm3": 1.1e+21, "distance_to_the_next_valence_band_of_its_spin_eV": 0.14}, "structure": {"cell": {"a": 17.162, "b": 7.239, "c": 6.576, "beta": 108.84}, "sites": [["Co", "2a", 0, 0, 0], ["C", "4i", 0.1392, 0, 0.5126], ["C", "4i", 0.1899, 0, 0.7241], ["C", "4i", 0.2552, 0, 0.3954], ["C", "4i", 0.2749, 0, 0.7725], ["C", "4i", 0.3073, 0, 0.6041], ["C", "8j", 0.0428, 0.3457, 0.7637], ["O", "4i", 0.1266, 0, 0.1482], ["N", "4i", 0.1722, 0, 0.3513], ["N", "4i", 0.4274, 0, 0.2792], ["N", "8j", 0.0195, 0.2012, 0.7977], ["H", "4i", 0.0729, 0, 0.4629], ["H", "4i", 0.1615, 0, 0.8494], ["H", "4i", 0.2755, 0, 0.2563], ["H", "4i", 0.3152, 0, 0.9375], ["H", "4i", 0.373, 0, 0.631]], "relaxed_in": "r²SCAN+rVV10", "starting_structure": "a measured one from the Crystallography Open Database"}, "ground_state": {"method": "r²SCAN+rVV10", "program": "dft", "energy_above_hull_meV_per_atom": 367, "magnetic_order": "antiferromagnetic"}, "notes_on_the_results": {"notes": ["Electrons: 10.2 mₑ at 21° from [101], 35.7 along b and 210 at 24° from c, with a harmonic mean of 22.9. Their density-of-states mass, with all bands and valleys, is 11.1 mₑ. At the edge's own wavevector, the next band of its spin lies 0.86 eV higher. Among the states within 0.1 eV of the edge, that vertical distance falls to about 0.78 eV.", "Holes: 26.0 mₑ along b, 79 along c and 1500 normal to the bc plane, with a harmonic mean of 58. Their density-of-states mass, with all bands and valleys, is 12.7 mₑ. At the edge's own wavevector, the next band of its spin lies 0.17 eV lower. Among the states within 0.1 eV of the edge, that vertical distance falls to about 0.14 eV.", "The gap of these bands, 1.59 eV, is well under HSE06's, 3.84, but HSE06 can overstate the gaps of such compounds, so either may be the nearer.", "The magnetic cell is twice as large as the crystal's primitive cell. That folds the bands, so the next band can be the same one, brought from another wavevector."]}, "run_times": {"this_property": ["r²SCAN+rVV10 single point with band energies, 5 runs (70 atoms, 64 k-points, spin-polarised): from 51 s (bands at 1 k-point) to 4.5 min (bands at 320 k-points) on 16 vCPUs (AMD EPYC), summing to 13 min.", "BoltzTraP2, band interpolation and Boltzmann transport (70 atoms, 6 bands, 86 irreducible k-points): 3 s on 4 vCPUs (AMD EPYC).", "Together these used 3.4 vCPU-hours."]}}